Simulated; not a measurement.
{"formula": "Cd2GeSiP4", "space_group": "I-4", "property": "doping limits", "method": {"name": "r²SCAN supercells of the charged native defects, at one k-point, corrected for their size, and set against HSE06's band edges", "program": "VASP 6.6.1, with our DFT code for the band edges and the permittivity, and pydefect 0.10.1 for the correction", "known_error": "Where two crystals' limits differed by 0.75 eV or more, the one with the lower value had reached the higher measured carrier density in 26 of 26 p-type pairs, mostly against three oxides, and 36 of 47 n-type ones, and in wide gaps the limits can be too hopeful by 0.7 eV or more."}, "notes": ["The limits are from vacancies of Cd, Ge, Si and P; the vacancy of a whole SiP₄ ion; interstitial Cd, Ge, Si and P; the antisites P on Cd, P on Si, P on Ge, Cd on P, Si on Cd, Ge on Cd, Cd on Si, Cd on Ge, Si on P, Ge on P and Ge on Si. Net charges are in brackets, with any spin. With its electrons paired, each is taken at its usual charges, or, if it has none, at growing charges of both signs, up to one that is too great for it, and beyond 4 only as far as its ions' full charges lead. Unpaired electrons are tried where one of those states has a level for them. A listed state needn't be the defect's stable one anywhere in the gap, and at a high charge may include carriers that the host traps beside it. No molecular ion was calculated as an interstitial. The supercell has 48 atoms, and its images lie 10.5 Å apart. There, at one mean-value k-point, away from Γ, VASP relaxed 91 defect structures with PBEsol, and then, with r²SCAN, each defect's best at each charge that it held. A relaxation stops, often at its first step in the second functional, once it is predicted to gain under 4 meV more in the first or 8 meV in the second, and that gain is counted. One that runs out of steps may have up to 50 meV left. The size correction (after Kumagai and Oba) uses a static permittivity of 12.5 to 12.8 by axis.", "A limit is the Fermi level at which the first of these native defects costs nothing, and says nothing of whether a dopant dissolves or is shallow.", "The remaining notes are on the crystal's structure and ground state.", "The gap in r²SCAN is typically 20 to 30% too narrow, by our tests."], "structure": {"cell": {"a": 5.728, "c": 10.65}, "sites": [["Cd", "2a", 0, 0, 0], ["Cd", "2c", 0, 0.5, 0.25], ["Ge", "2b", 0, 0, 0.5], ["Si", "2d", 0, 0.5, 0.75], ["P", "8g", 0.2101, 0.2561, 0.628]], "relaxed_in": "r²SCAN", "starting_structure": "a calculated one from the Open Quantum Materials Database"}, "values": {"host_band_gap_eV": 2.08, "p_type_limit_above_valence_band_eV": 0.01, "n_type_limit_below_conduction_band_eV": 0.27, "growth_for_these_limits": "the best for each doping"}, "ground_state": {"method": "r²SCAN", "program": "our DFT code", "energy_above_hull_meV_per_atom": 0, "magnetic_order": "none"}, "notes_on_the_results": {"notes": ["Aligned by the mean electrostatic potential, HSE06's valence-band top lies 0.28 eV below r²SCAN's, and its conduction-band bottom 0.18 eV above r²SCAN's, whose gap is 1.63 eV with the supercell's settings. The chemical potentials are bounded by the crystal's competing phases, calculated in our DFT code with r²SCAN at 0 K. Any lower form of its own formula is ignored.", "p-type limit: 0.01 eV, counted from the valence-band top into the gap. With the Fermi level there, Ge on Cd (2+) costs nothing. By HSE06's edges that is too near the edge to tell whether p-type doping is hindered. This is in the growth that favours p-type doping most, with chemical potentials, counted from the elements at 0 K, of −0.07 eV for Cd, −0.07 eV for Ge, −0.55 eV for Si and −0.27 eV for P, in equilibrium with solid CdSiP₂ from the Materials Project, solid CdP₂ from the Materials Project and solid Cd₃P₂ from the Materials Project.", "In that growth, with the Fermi level at the valence-band top, the formation energies, in the order in which the donors would pin it, are −0.03 eV for Ge on Cd (2+), 0.04 eV for P on Si (+), 0.12 eV for P on Ge (+), 0.26 eV for Si on Cd (2+), 1.13 eV for Cd on P (3+), 0.91 eV for interstitial Cd (2+), 1.47 eV for the P vacancy (3+), 1.02 eV for Cd on P (2+, spin 1/2), 1.62 eV for P on Cd (3+), 2.20 eV for interstitial Si (4+), 2.24 eV for interstitial Ge (4+), 1.92 eV for interstitial Ge (3+, spin 1/2), 2.13 eV for interstitial Si (3+, spin 1/2), 1.45 eV for the P vacancy (2+, spin 1/2), 2.36 eV for interstitial P (3+), 3.15 eV for interstitial P (4+, spin 1/2), 1.59 eV for P on Cd (2+, spin 1/2), 0.81 eV for Ge on Cd (+, spin 1/2), 5.76 eV for the SiP₄ vacancy (7+, spin 1/2), 6.87 eV for the SiP₄ vacancy (8+), 1.82 eV for interstitial Ge (2+), 1.99 eV for interstitial P (2+, spin 1/2), 2.30 eV for interstitial Si (2+), 1.18 eV for Cd on P (+), 1.23 eV for Si on Cd (+, spin 1/2), 1.42 eV for the P vacancy (+), 1.83 eV for P on Cd (+), 2.22 eV for interstitial P (+), 2.23 eV for interstitial Cd (+, spin 1/2), 3.03 eV for interstitial Ge (+, spin 1/2) and 3.32 eV for interstitial Si (+, spin 1/2). Where a defect costs more at a greater charge, by these energies it never takes that charge with the Fermi level in the gap. Ge on Cd (2+) has 4 P at 2.42 Å, where Cd had 4 P at 2.56 Å.", "n-type limit: 0.27 eV, counted from the conduction-band bottom into the gap. With the Fermi level there, the Cd vacancy (2−) and Cd on Ge (2−) cost nothing. By HSE06's edges that is too near the edge to tell whether n-type doping is hindered. This is in the growth that favours n-type doping most, with chemical potentials, counted from the elements at 0 K, of −0.50 eV for Cd, 0.00 eV for Ge, −0.48 eV for Si and −0.09 eV for P, in equilibrium with elemental Ge and solid CdSiP₂ from the Materials Project.", "In that growth, with the Fermi level at the conduction-band bottom, the formation energies, in the order in which the acceptors would pin it, are −0.55 eV for the Cd vacancy (2−), −0.55 eV for Cd on Ge (2−), −0.30 eV for Cd on Si (2−), 0.57 eV for the Ge vacancy (4−), 0.59 eV for the Si vacancy (4−), 0.19 eV for Ge on P (−), 0.92 eV for the Si vacancy (3−, spin 1/2), 0.98 eV for the Ge vacancy (3−, spin 1/2), 1.09 eV for the P vacancy (3−), 1.02 eV for the P vacancy (2−, spin 1/2), 0.78 eV for Si on P (−), 0.86 eV for Cd on Si (−, spin 1/2), 0.98 eV for Cd on Ge (−, spin 1/2), 3.13 eV for interstitial P (3−), 1.16 eV for the Cd vacancy (−, spin 1/2), 1.20 eV for the P vacancy (−), 2.54 eV for Cd on P (2−, spin 1/2), 2.90 eV for interstitial P (2−, spin 1/2), 2.14 eV for interstitial P (−) and 2.29 eV for Cd on P (−). Where a defect costs more at a greater charge, by these energies it never takes that charge with the Fermi level in the gap. Around the Cd vacancy (2−), its 4 nearest P (at first 2.57 Å away) move about 0.2 Å inwards.", "Cd on P (5+) and Cd on P (4+) are left out, since each doesn't hold that charge here, and takes electrons from the valence band or from distant atoms. Cd on P (3−), Ge on Si (2−) and Ge on Si (−) are left out, since each doesn't hold that charge here, and gives electrons to the conduction band or to distant atoms. Whether a defect holds a charge was tested only in PBEsol or r²SCAN, so a state that is left out might be held with the Fermi level between r²SCAN's band edge and HSE06's. The p-type limit lies beyond r²SCAN's own band edge, so such a state could pin the Fermi level sooner. A hole or an electron in a wide orbital that is made of a band's own states is taken to move with that band's edge from r²SCAN to HSE06. The formation energies above include that change, which is 0.28 eV for interstitial P (4+, spin 1/2), 0.28 eV for the Cd vacancy (−, spin 1/2), 0.18 eV for Cd on P (2−, spin 1/2) and 0.28 eV for Cd on Ge (−, spin 1/2)."]}, "run_times": {"this_property": ["Our DFT code, r²SCAN single point (8 atoms, 4×4×4 k-mesh): 10 s on 4 vCPUs (AMD EPYC).", "Our DFT code, HSE06 single point with band energies (8 atoms, 4×4×4 k-mesh, bands at 1 k-point): 28 s on 16 vCPUs (AMD EPYC).", "Our DFT code, r²SCAN single point with band energies (8 atoms, 5×5×5 k-mesh, bands at 4 k-points): 7 s on 4 vCPUs (AMD EPYC).", "Our DFT code, r²SCAN DFPT Γ-point phonons, permittivity and Born charges with their ground state (8 atoms, 5×5×5 k-mesh, further k-points of its own for the field's response): 30 s on 16 vCPUs (AMD EPYC).", "pydefect, finite-size charge corrections, 143 runs: 2 to 3 s each on 4 vCPUs, summing to 5.2 min.", "Its runs, timed or not, include those on the perfect crystal, and any on an element, but not those behind its hull of competing phases."]}}